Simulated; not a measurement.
{"material": "Fm-3m BaF₂(111) on Fm-3m TaN(100)", "what": "A dielectric film's permittivity, and the inverse capacitance of its ideal interface, calculated in r²SCAN+rVV10", "check_against_measurements": "The interface capacitance from this method failed its check against measurements, so it is only an ideal, abrupt interface's and shouldn't be taken for a real device's. On six measured capacitors it did worse than guessing, being about 60 m²/F too low for two of amorphous Al₂O₃, for which sapphire stood in, and from 7 too low to 9 too high for the others. The permittivities were far better than guessing, but also missed the bars that were set beforehand: the static one through a few crystals with soft modes, and the electronic one narrowly.", "cell": {"method": "Both lattices are from r²SCAN+rVV10 in VASP, and the electrode is strained to fit the film. This is the pair's smallest fit, whose faces needn't be those that would grow. The learned potential PET-MAD, with D3's dispersion, relaxed 32 placings and chose the endings and how the two lie. r²SCAN+rVV10 in our DFT code then relaxed the stack to 0.01 eV/Å, within any symmetry that it nearly had, and with the electrode's last 3 Å held where that potential left it. The DFT runs have no spin. It wasn't searched for unstable modes, and nothing tests whether the two would react.", "film": {"bulk_lattice_lengths_A": [6.155, 6.155, 6.155], "atoms": 54, "thickness_between_outer_atoms_A": 19.9, "plane_at_the_interface_before_relaxing": "3 F"}, "electrode": {"bulk_lattice_lengths_A": [4.389, 4.389, 4.389], "atoms": 50, "thickness_between_outer_atoms_A": 9.2, "plane_at_the_interface_before_relaxing": "5 Ta and 5 N", "strain_in_the_plane": "+3.1% and −0.8%"}, "shortest_distance_across": "2.14 Å, from the electrode's Ta to the film's F"}, "definitions": "The permittivity is along the film's normal. For a film of thickness t, 1/C per area is t/(ε ε₀) plus this one interface's inverse capacitance, and a capacitor's other interface adds its own. t counts from where the film would begin if all its atoms had the density of its middle, and each Å by which that plane is moved into the film adds 11.29/ε m²/F. A negative value only means that the film acts thinner than t. The added oxide thickness is the same quantity in Å of SiO₂. The electrode's imperfect screening is included. A small part of that, the Fermi level's rise within its bands, was worked out from its levels outside the program. Here t counts from 1.26 Å above the electrode's highest atom. Our DFT code's own output counts t from the input's dielectric_boundary, midway between the two sides, and lacks that small part, so it prints another value.", "with_relaxed_ions": {"method": "r²SCAN+rVV10, on 6×3 k-points with 0.15 eV of Gaussian smearing. A charged sheet over the film draws in 3×10¹² electrons per cm², and the values come from a straight line through the potential's change in the film. The ions relax in its field, at 0 K, with the film free along its normal and in shear but clamped in its plane. Constant forces cancel those that the first relaxation left.", "program": "Our DFT code (PAW, 500 eV)", "known_error": "The permittivity was a median of 4% from measurements at room temperature, on 39 crystals, but four of the five measured above 30 came out 18 to 110% too high. The inverse capacitance failed its check, and in trials on about 40 stacks a thicker film, a tighter relaxation or an electrode's finer k-mesh moved it by up to 0.8 m²/F, but for one that then fell into another structure.", "errors_from_the_lines_bend_and_any_leak_alone": {"permittivity": 0.03, "inverse_capacitance_m2_per_F": 0.07}, "static_permittivity": 7.38, "inverse_interface_capacitance_m2_per_F": -3.7, "added_oxide_thickness_A": -1.3}, "with_frozen_ions": {"method": "r²SCAN+rVV10, on 6×3 k-points with 0.15 eV of Gaussian smearing. A charged sheet over the film draws in 3×10¹² electrons per cm², and the values come from a straight line through the potential's change in the film. The ions are frozen.", "program": "Our DFT code (PAW, 500 eV)", "known_error": "The permittivity was 5% too high on average, against 36 measured crystals. This inverse capacitance wasn't compared with measurements. A k-mesh twice as fine moved it by up to 0.3 m²/F on ten electrodes. VASP repeated it within 0.5 on five of the six stacks that had a value in both codes.", "errors_from_the_lines_bend_and_any_leak_alone": {"permittivity": 0.01, "inverse_capacitance_m2_per_F": 0.2}, "electronic_permittivity": 2.3, "inverse_interface_capacitance_m2_per_F": -4.4, "added_oxide_thickness_A": -1.5}, "bulk_crystal": {"method": "The dielectric response of the film's bulk crystal in r²SCAN+rVV10, along the film's normal, at 0 K and in a fixed cell", "program": "our DFT code", "known_error": "Against measurements, the electronic value was 5% too high on average (41 crystals). The static one was a median of 5% off (43), but up to 60% too high where a mode is soft, and over three times too high in rutile.", "pressure_at_this_lattice_GPa": 0.2, "static_permittivity": 7.33, "electronic_permittivity": 2.3}, "structure": {"about": "As relaxed above. The first 54 atoms are the film's.", "cell_in_the_plane_A": [[4.352, 0.0], [-2.176, 11.308]], "symbols": "F Ba F F Ba F F Ba F F Ba F F Ba F F Ba F F Ba F F Ba F F Ba F F Ba F F Ba F F Ba F F Ba F F Ba F F Ba F F Ba F F Ba F F Ba F Ta N Ta N Ta N Ta N Ta N Ta N Ta N Ta N Ta N Ta N Ta N Ta N Ta N Ta N Ta N Ta N Ta N Ta N Ta N Ta N Ta N Ta N Ta N Ta N Ta N", "positions_A": "-3.12 11.40 36.79; 1.23 1.35 35.99; -0.94 2.61 35.08; 1.24 1.35 33.36; -0.94 2.61 32.44; -0.94 0.09 31.55; -0.94 2.61 29.77; -0.94 0.09 28.88; 1.24 1.35 27.99; -0.94 0.09 26.21; 1.24 1.34 25.32; -0.94 2.60 24.43; 1.24 1.34 22.66; -0.92 2.58 21.78; -3.17 11.40 20.85; -0.84 2.52 19.11; -1.05 0.10 18.14; 1.43 1.70 17.00; 1.23 3.86 36.79; -0.94 5.12 35.99; 1.23 6.38 35.08; -0.94 5.12 33.36; 1.24 6.38 32.44; 1.24 3.86 31.55; 1.24 6.37 29.77; 1.24 3.86 28.88; -0.94 5.12 27.98; 1.24 3.86 26.21; -0.93 5.12 25.31; 1.24 6.38 24.42; -0.92 5.13 22.63; 1.25 6.40 21.76; 1.27 3.85 20.89; 1.29 6.30 19.13; 1.36 3.84 18.26; -0.79 4.61 17.07; -0.94 7.63 36.79; 1.23 8.89 35.99; -0.94 10.14 35.08; 1.24 8.89 33.36; -0.94 10.14 32.44; -0.94 7.63 31.55; -0.94 10.14 29.77; -0.94 7.63 28.87; 1.23 8.89 27.98; -0.94 7.63 26.21; 1.23 8.89 25.31; -0.95 10.14 24.42; 1.22 8.88 22.64; -0.97 10.14 21.72; -0.92 7.62 20.72; -1.05 10.49 19.17; -0.87 7.25 17.97; -0.45 9.40 16.88; -0.65 4.39 6.34; 1.53 4.39 6.00; 1.53 4.41 8.26; -0.65 4.42 8.46; -0.77 4.43 10.68; 1.39 4.44 10.50; 1.72 4.41 12.79; -0.28 4.42 12.76; -0.70 4.43 14.87; 1.47 4.36 15.15; -0.65 8.91 6.34; 1.53 8.91 6.00; 1.53 8.94 8.26; -0.65 8.94 8.46; -0.64 9.10 10.69; 1.54 8.79 10.47; 1.54 8.95 12.73; -0.65 8.55 12.74; -0.61 9.17 14.76; 1.57 8.90 14.96; 1.53 6.65 6.34; -0.65 6.65 6.00; -0.65 6.68 8.26; 1.53 6.68 8.46; 1.57 6.56 10.67; -0.62 6.73 10.54; -0.72 6.48 12.80; 1.46 6.76 12.79; 1.52 6.49 14.87; -0.66 6.71 15.03; 1.53 2.13 6.34; 3.70 2.13 6.00; 3.71 2.15 8.26; 1.53 2.16 8.46; 1.58 2.32 10.65; 3.73 2.16 10.52; 3.61 2.37 12.81; 1.44 2.09 12.75; 1.52 2.14 14.85; 3.68 2.14 15.00; 1.53 11.17 6.34; -0.65 11.18 6.00; -0.65 11.20 8.26; 1.53 11.21 8.46; 1.54 10.99 10.67; 1.54 0.05 10.47; -0.65 11.15 12.67; 3.69 0.33 12.65; 1.54 11.06 14.61; -0.64 11.31 14.92"}, "notes_on_the_results": {"warnings": ["At the interface, 1 F of the film's atoms lost at least half of their bonds within it."]}, "run_times": ["structure search with the learned potential PET-MAD and D3 (104 atoms): 114 s on 16 vCPUs (Intel Xeon).", "r²SCAN+rVV10 relaxation of the stack in our DFT code (104 atoms): 1,293 s on 16 vCPUs (AMD EPYC).", "r²SCAN+rVV10 gating of the stack with frozen ions in our DFT code (104 atoms): 686 s on 16 vCPUs (AMD EPYC).", "r²SCAN+rVV10 gating of the stack with relaxed ions in our DFT code (104 atoms): 1,721 s on 32 vCPUs (AMD EPYC).", "r²SCAN+rVV10 dielectric response of the bulk crystal in our DFT code (3 atoms): 16 s on 16 vCPUs (AMD EPYC)."]}